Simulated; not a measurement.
{"material": "amorphous Si₈₂Ca₁₈ oxynitride with 62% N", "family": "silicate glasses and oxynitrides", "design": {"base": "Si", "second": "Ca", "second_percent": 18, "third": null, "third_percent": 0, "fourth": null, "fourth_percent": 0, "nitrogen": 62}, "nominal_atomic_percent": {"Ca": 7.53, "N": 36.05, "O": 22.1, "Si": 34.32}, "method": "One cell of this glass, which learned potentials quenched from the melt and DFT then relaxed. One cell's values scatter about the glass's. Springs kept the hot anions from pairing. So fast a quench leaves more disorder than a real glass has, and the composition may really crystallise or unmix. VASP then calculated the cells in r²SCAN+rVV10 at one k-point, without spin. A cell counts as relaxed if no force is over 0.15 eV/Å. A learned potential proposes how the ions follow a strain or a field, and directions in which it slides are pinned. That can leave one cell's modulus a fifth too high. The moduli are Voigt's averages, an upper bound. Neighbours are counted within 1.32 times the cation's usual distance to its three nearest anions, and their means are over the cations. The mean bond length averages each kind of bond's median. The formation energy is from the elements' crystals and molecules, whose runs had their own cutoff and k-meshes, with no correction. The electrons' responses are plain r²SCAN's. The spectrum is of independent electrons on a finer mesh, with the empty bands raised by HSE06's shift. Tauc's line is fitted where α is 30,000 to 200,000 per cm, and no gap is given where it ends well below the cells' lowest transitions. The index is at 633 nm, from ε∞ in a finite field, with that spectrum's dispersion.", "check_against_measurements": {"summary": "Against measurements on dense films and bulk glasses of oxides and oxynitrides, this method's mean error, and its root-mean-square error in a change, were: density 1% low and 5% (45 cases); Young's modulus 18% low and 21% (29 cases); index 1% high and 3% (34 cases); dielectric constant κ 3% low and 37% (76 cases); Tauc gap 13% low and 23% (31 cases, and 1 with no value). Over amorphous materials of all sorts, they were 1% high and 2% for 50 bond lengths, and 1% high and 13% for 53 coordination numbers. No formation energy or thermal conductivity was compared.", "properties": {"density": {"bar": "met", "least_change_taken_as_resolved": "12%"}, "Young's modulus": {"bar": "missed, with an error in a change of 21% (23% among films), against a bar of 11% and 64% for predicting no change", "least_change_taken_as_resolved": "26%"}, "refractive index": {"bar": "missed, with an error in a change of 4.1% among films, against a bar of 3.5% and 19% for predicting no change", "least_change_taken_as_resolved": "7%"}, "dielectric constant κ": {"bar": "missed, with an error in a change of 37% (45% among films), against a bar of 15% and 90% for predicting no change", "least_change_taken_as_resolved": "45%"}, "Tauc gap": {"bar": "missed, with an error in a change of 23%, against a bar of 9% and 39% for predicting no change", "least_change_taken_as_resolved": "26%"}, "mean bond length": {"bar": "missed, with an error in a change of 2.7% among films, against a bar of 2% and 22% for predicting no change", "least_change_taken_as_resolved": "4%"}, "mean coordination number": {"bar": "missed, with an error in a change of 13% (15% among films), against a bar of 10% and 69% for predicting no change", "least_change_taken_as_resolved": "17%"}}}, "atoms_in_the_cell": {"Ca": 8, "N": 36, "O": 22, "Si": 34}, "density_g_per_cm3": 2.943, "youngs_modulus_gpa": 155.343, "mean_coordination": 4.429, "mean_bond_length_angstrom": 1.936, "formation_energy_ev_per_atom": -1.831, "bulk_modulus_gpa": 108.036, "shear_modulus_gpa": 61.627, "failures": [], "structure_from_the_learned_potential": {"cubic_cell_side_angstrom": 10.643, "positions_angstrom": {"Ca": [[3.27, 5.848, 10.052], [6.796, 1.073, 0.742], [6.026, 7.481, 2.463], [8.529, 7.828, 5.666], [2.136, 1.989, 5.337], [0.8, 7.451, 8.305], [4.398, 0.083, 3.003], [6.553, 0.076, 6.43]], "N": [[7.115, 1.089, 3.357], [2.951, 0.287, 9.604], [4.913, 6.116, 4.327], [6.206, 3.658, 4.084], [9.641, 7.509, 2.07], [2.394, 7.579, 5.183], [4.676, 4.103, 0.031], [10.03, 0.805, 5.914], [7.713, 6.131, 3.651], [4.978, 10.272, 7.859], [6.465, 4.077, 8.547], [5.287, 10.045, 0.044], [9.293, 9.648, 3.801], [2.56, 9.857, 1.667], [2.101, 5.481, 3.497], [0.043, 8.758, 6.356], [1.983, 4.099, 0.816], [0.333, 3.115, 9.072], [4.089, 7.529, 0.909], [10.145, 4.99, 2.223], [2.015, 5.173, 7.667], [9.998, 9.565, 0.719], [3.877, 1.673, 1.331], [8.797, 4.254, 10.189], [6.142, 2.295, 6.389], [9.394, 7.137, 9.996], [0.076, 10.25, 8.665], [1.29, 1.388, 0.663], [2.452, 9.155, 7.455], [7.522, 6.597, 8.503], [1.405, 7.516, 0.216], [3.742, 3.977, 5.506], [8.677, 2.835, 7.508], [6.981, 5.085, 6.267], [8.824, 1.329, 10.021], [10.309, 6.524, 4.594]], "O": [[4.41, 7.918, 9.004], [5.499, 1.733, 9.497], [6.576, 7.667, 0.057], [7.538, 9.426, 2.115], [10.056, 5.411, 8.037], [3.894, 3.331, 8.157], [4.745, 8.083, 6.324], [8.131, 9.453, 9.574], [8.382, 9.661, 7.075], [8.802, 2.914, 4.709], [10.264, 2.81, 1.105], [4.429, 8.634, 3.683], [1.495, 10.175, 4.757], [3.978, 4.023, 2.683], [0.025, 0.937, 3.232], [4.645, 5.76, 7.61], [0.295, 3.429, 6.325], [1.878, 1.16, 7.247], [6.834, 9.272, 4.696], [4.237, 1.533, 4.631], [7.962, 3.288, 2.097], [1.272, 3.009, 3.09]], "Si": [[6.294, 5.596, 7.765], [3.532, 4.574, 7.162], [6.568, 5.279, 4.584], [9.364, 6.227, 3.207], [9.912, 10.085, 7.094], [9.481, 10.424, 9.921], [9.592, 2.463, 6.082], [1.271, 6.558, 4.481], [3.77, 3.339, 1.205], [4.174, 8.869, 7.646], [3.712, 4.901, 3.995], [10.525, 10.574, 4.51], [4.693, 0.28, 9.352], [1.2, 4.513, 2.36], [1.02, 2.923, 10.595], [2.643, 8.363, 1.025], [7.535, 2.686, 3.617], [8.912, 5.68, 9.209], [7.832, 7.878, 9.663], [7.093, 3.428, 7.084], [5.073, 8.41, 10.48], [1.644, 8.973, 5.931], [7.605, 10.181, 3.65], [0.602, 1.857, 2.124], [9.207, 2.719, 9.191], [9.187, 9.125, 2.16], [10.427, 7.827, 0.567], [5.12, 3.313, 9.28], [1.844, 0.017, 8.319], [9.124, 4.011, 1.237], [2.783, 0.548, 0.658], [0.613, 4.25, 7.752], [4.18, 7.631, 4.867], [5.111, 2.762, 5.178]]}}, "structure_relaxed_by_dft": {"cubic_cell_side_angstrom": 10.635, "positions_angstrom": {"Ca": [[3.279, 5.847, 10.034], [6.806, 1.045, 0.737], [6.03, 7.484, 2.476], [8.526, 7.813, 5.681], [2.127, 1.987, 5.319], [0.792, 7.444, 8.291], [4.404, 0.086, 2.993], [6.55, 0.08, 6.426]], "N": [[7.107, 1.081, 3.362], [2.954, 0.281, 9.602], [4.908, 6.111, 4.328], [6.194, 3.651, 4.084], [9.636, 7.499, 2.071], [2.397, 7.577, 5.167], [4.672, 4.105, 0.041], [10.017, 0.806, 5.901], [7.702, 6.126, 3.645], [4.994, 10.258, 7.866], [6.465, 4.079, 8.545], [5.296, 10.032, 0.055], [9.288, 9.625, 3.802], [2.555, 9.842, 1.665], [2.099, 5.481, 3.49], [0.048, 8.762, 6.335], [1.984, 4.092, 0.818], [0.336, 3.13, 9.056], [4.093, 7.522, 0.919], [10.133, 4.979, 2.229], [2.009, 5.19, 7.644], [9.996, 9.55, 0.714], [3.846, 1.675, 1.339], [8.794, 4.261, 10.178], [6.127, 2.294, 6.39], [9.395, 7.135, 9.977], [0.083, 10.241, 8.659], [1.271, 1.384, 0.649], [2.46, 9.152, 7.445], [7.513, 6.616, 8.484], [1.413, 7.493, 0.214], [3.734, 3.973, 5.503], [8.667, 2.827, 7.496], [6.968, 5.08, 6.264], [8.818, 1.335, 10.013], [10.298, 6.52, 4.597]], "O": [[4.422, 7.912, 9.003], [5.495, 1.732, 9.511], [6.583, 7.653, 0.07], [7.536, 9.428, 2.113], [10.041, 5.412, 8.012], [3.885, 3.338, 8.171], [4.742, 8.079, 6.317], [8.125, 9.459, 9.577], [8.377, 9.653, 7.077], [8.8, 2.916, 4.69], [10.244, 2.812, 1.103], [4.434, 8.633, 3.674], [1.505, 10.172, 4.74], [3.978, 4.015, 2.683], [0.007, 0.925, 3.213], [4.64, 5.753, 7.613], [0.291, 3.435, 6.303], [1.878, 1.159, 7.232], [6.833, 9.248, 4.699], [4.224, 1.52, 4.632], [7.942, 3.286, 2.093], [1.258, 3.003, 3.095]], "Si": [[6.289, 5.597, 7.761], [3.525, 4.57, 7.158], [6.559, 5.271, 4.581], [9.359, 6.223, 3.211], [9.911, 10.082, 7.091], [9.485, 10.425, 9.915], [9.58, 2.463, 6.07], [1.267, 6.551, 4.481], [3.758, 3.34, 1.207], [4.177, 8.862, 7.644], [3.707, 4.895, 3.991], [10.517, 10.563, 4.502], [4.697, 0.275, 9.356], [1.195, 4.51, 2.357], [1.012, 2.925, 10.582], [2.641, 8.347, 1.029], [7.523, 2.682, 3.615], [8.9, 5.683, 9.189], [7.833, 7.881, 9.657], [7.083, 3.425, 7.081], [5.083, 8.397, 10.484], [1.656, 8.97, 5.92], [7.606, 10.166, 3.658], [0.596, 1.851, 2.116], [9.199, 2.726, 9.179], [9.19, 9.114, 2.156], [10.425, 7.814, 0.568], [5.123, 3.314, 9.285], [1.852, 0.022, 8.316], [9.106, 4.015, 1.237], [2.759, 0.547, 0.66], [0.615, 4.253, 7.732], [4.175, 7.626, 4.859], [5.102, 2.756, 5.173]]}}, "run_times": ["melt and quench on the learned potential PET-MAD-S 1.6 (with VASP's single points, to correct its pressure), 6 runs (98 to 101 atoms): 5,911 to 6,478 s each on 4 vCPUs (AMD EPYC).", "r²SCAN+rVV10 relaxation in VASP, 6 runs (98 to 101 atoms): 222 to 504 s each on 16 vCPUs (AMD EPYC, Intel Xeon).", "r²SCAN response to a field in VASP, 4 runs (98 to 101 atoms): 509 to 1,119 s each on 16 vCPUs (AMD EPYC, Intel Xeon).", "r²SCAN+rVV10 force constants in VASP, 4 runs (98 to 101 atoms): 393 to 934 s each on 16 vCPUs (AMD EPYC, Intel Xeon).", "r²SCAN+rVV10 elastic constants in VASP, 6 runs (98 to 101 atoms): 667 to 883 s each on 16 vCPUs (AMD EPYC, Intel Xeon).", "HSE06 levels in VASP, 4 runs (98 to 101 atoms): 98 to 161 s each on 16 vCPUs (AMD EPYC, Intel Xeon).", "r²SCAN optical spectrum in VASP, 4 runs (98 to 101 atoms): 424 to 709 s each on 16 vCPUs (AMD EPYC, Intel Xeon)."]}